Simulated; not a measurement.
{"formula": "MnSO4·H2O", "space_group": "C2/c", "property": "magnetic ground state among collinear orders", "method": {"name": "r²SCAN+U (U = 1.7 eV on Mn)", "program": "dft", "known_error": "On oxides and halides with a U in our tests, it told rightly whether a magnet has a net moment or is an antiferromagnet in 158 of 184, missed measured ordered moments by 0.3 μB on average, and gave an order to 10 of 11 that really have none. Its competing phases and elements may have used one too. Put on one zero, their energies agreed within 0.13 meV per atom in nine of ten, but about one magnetic run in fifty ended in another state."}, "notes": ["The moments are spins alone, and a site's is that within a sphere whose radius is about 0.4 of its atom's shortest bond.", "In our tests on oxides of divalent Mn or Ni, the gap in r²SCAN with a U was mostly too narrow, by up to 1.8 eV."], "caution": "Some of these results are doubtful; see the notes after them.", "values": {"magnetic_order": "antiferromagnetic", "kind_of_order_is_decided_in_this_method": true, "net_moment_μB_per_formula_unit": 0.0, "site_moments_μB": {"Mn": [4.25, -4.25]}, "list_of_orders": [{"order": "the ground state's order (spins opposed in all of the Mn–Mn pairs at 3.94 Å and all at 5.26 Å)", "energy_meV_per_magnetic_atom": -6.2}, {"order": "spins opposed in all of the Mn–Mn pairs at 3.94 Å and half at 5.26 Å", "energy_meV_per_magnetic_atom": -4.6}, {"order": "spins opposed in all of the Mn–Mn pairs at 3.94 Å and none at 5.26 Å", "energy_meV_per_magnetic_atom": -4.5}, {"order": "spins opposed in half of the Mn–Mn pairs at 3.94 Å and all at 5.26 Å", "energy_meV_per_magnetic_atom": -4.2}, {"order": "parallel spins", "energy_meV_per_magnetic_atom": 0}]}, "structure": {"cell": {"a": 6.924, "b": 7.915, "c": 7.806, "beta": 115.56}, "sites": [["Mn", "4c", 0.25, 0.25, 0], ["H", "8f", 0.09, 0.0341, 0.7111], ["S", "4e", 0, 0.4107, 0.25], ["O", "4e", 0, 0.8935, 0.25], ["O", "8f", 0.0186, 0.3047, 0.1032], ["O", "8f", 0.193, 0.4791, 0.8365]], "relaxed_in": "r²SCAN+U (U = 1.7 eV on Mn)", "starting_structure": "a measured one from the Crystallography Open Database"}, "measured": ["The measured magnetic order is antiferromagnetic, by magnetisation measurements, on a powder (Allain et al., Journal of Applied Physics, 1968).", "A real order can be non-collinear, or repeat over a longer distance than any of the few arrangements that are calculated."], "ground_state": {"method": "r²SCAN+U", "program": "dft", "energy_above_hull_meV_per_atom": 0}, "notes_on_the_results": {"notes": ["By their coarse meshes of k-points, the list's energies can be several meV off.", "Spins are opposed in all of the Mn–Mn pairs at 3.94 Å and in all at 5.26 Å. The spins form alternating (100) layers, 3.1 Å apart.", "This is the lowest state found from nine collinear starts. The list's distances and energies, per Mn, are from rougher runs with fewer k-points, on the structure relaxed from parallel spins. With the full k-points, and relaxed only where that promised a gain, this state lies 6.2 meV per Mn below parallel spins. Relaxing this order promised next to no gain, so its structure is the one to which the parallel start relaxed. The list leaves out further states, from −3.4 up."]}}